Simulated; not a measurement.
{"formula": "Y3Ni3Ga8", "space_group": "C2/m", "property": "electric field gradients and quadrupole couplings", "method": {"name": "r²SCAN", "program": "our DFT code", "known_error": "In our tests on 74 crystals, 83 quadrupole couplings of various elements lay typically 10% from the measured ones, and within 25% four times in five, though small ones can be far off."}, "notes": ["The gradients are for atoms at rest. Vzz is the tensor's principal value of largest size. A coupling is the size of eQVzz/h, for the isotope's tabulated quadrupole moment Q (Stone, IAEA, INDC(NDS)-0833, 2021). A site's number counts its element's sites in the structure's order."], "caution": "Some of these results are doubtful; see the notes after them.", "values": {"sites": {"Y1": {"Vzz_1e21_V_per_m2": -6.35, "asymmetry": 0.97}, "Y2": {"Vzz_1e21_V_per_m2": 3.0, "asymmetry": 0.71}, "Ni1": {"Vzz_1e21_V_per_m2": 1.84, "asymmetry": 0.31, "isotope": "61Ni", "quadrupole_coupling_size_MHz": 7.2, "highest_NQR_line_MHz": 3.66}, "Ni2": {"Vzz_1e21_V_per_m2": 1.8, "asymmetry": 0.38, "isotope": "61Ni", "quadrupole_coupling_size_MHz": 7.06, "highest_NQR_line_MHz": 3.61}, "Ga1": {"Vzz_1e21_V_per_m2": -6.32, "asymmetry": 0.1, "Vzz_axis": "at 38° to its shortest bond (to Ni)", "isotope": "69Ga", "quadrupole_coupling_size_MHz": 26.1, "highest_NQR_line_MHz": 13.1}, "Ga2": {"Vzz_1e21_V_per_m2": 7.76, "asymmetry": 0.24, "Vzz_axis": "at 82° to its shortest bond (to Ni)", "isotope": "69Ga", "quadrupole_coupling_size_MHz": 32.1, "highest_NQR_line_MHz": 16.2}, "Ga3": {"Vzz_1e21_V_per_m2": 3.78, "asymmetry": 0.49, "Vzz_axis": "at 89° to its shortest bond (to Ni)", "isotope": "69Ga", "quadrupole_coupling_size_MHz": 15.6, "highest_NQR_line_MHz": 8.13}, "Ga4": {"Vzz_1e21_V_per_m2": -4.81, "asymmetry": 0.32, "Vzz_axis": "towards a neighbouring Ni", "isotope": "69Ga", "quadrupole_coupling_size_MHz": 19.9, "highest_NQR_line_MHz": 10.1}}}, "structure": {"cell": {"a": 15.363, "b": 4.213, "c": 8.885, "beta": 124.74}, "sites": [["Y", "2a", 0, 0, 0], ["Y", "4i", 0.2902, 0, 0.2932], ["Ni", "2c", 0, 0, 0.5], ["Ni", "4i", 0.3491, 0, 0.9955], ["Ga", "4i", 0.1353, 0, 0.427], ["Ga", "4i", 0.154, 0, 0.8779], ["Ga", "4i", 0.3486, 0, 0.7267], ["Ga", "4i", 0.4921, 0, 0.3177]], "relaxed_in": "r²SCAN", "starting_structure": "a calculated one from the Alexandria database"}, "ground_state": {"method": "r²SCAN", "program": "our DFT code", "energy_above_hull_meV_per_atom": 63, "magnetic_order": "none"}, "notes_on_the_results": {"notes": ["By Löwdin's projections, Ga1's p orbital along the axis of Vzz holds 0.86 electrons, and the two across it 0.69 each on average; Ga2's p orbital along the axis of Vzz holds 0.70 electrons, and the two across it 0.85 each on average; Ga4's p orbital along the axis of Vzz holds 0.83 electrons, and the two across it 0.72 each on average. These counts move charge from anions to cations, so they compare only between sites with like neighbours, and to about 0.03 electron. In our tests an imbalance of under 0.2 electron followed the gradient poorly.", "The gradient at Ni1 and Ni2 is less sure than the known error says. In our repeats of gradients over 0.3 × 10²¹ V/m² that passed our other checks, our DFT code's and VASP's sizes differed by over a quarter at 17 of 48 sites of Ni and 12 of 44 of Ir, against 4% of all others.", "At Y1, Y2, Ni1 and Ni2, a coarser mesh of k-points may change the gradient by up to a quarter, or by 0.04 × 10²¹ V/m² where it is small.", "Where the asymmetry is near 1, Vzz's sign and axis say little."]}, "run_times": {"this_property": ["Our DFT code, r²SCAN single point with electric field gradients, 2 runs (14 atoms): 37 s (400 k-points) and 67 s (882 k-points) on 16 vCPUs (Intel Xeon).", "Our DFT code, r²SCAN single point (14 atoms, 400 k-points): 35 s on 16 vCPUs (Intel Xeon).", "Together these used 37 vCPU-minutes."]}}